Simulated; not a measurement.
{"formula": "SiS2", "space_group": "Ibam", "property": "refractive index and optical absorption", "method": {"name": "r²SCAN+rVV10 by independent particles, moved to HSE06's gap, without excitons, local fields, phonons or spin–orbit coupling", "program": "dft", "known_error": "In our tests on 54 crystals with direct gaps over 1.2 eV, it missed the refractive index measured below the gap by 3% on average, while Abbe numbers were about a quarter too high, and absorption near the edge was often only half the measured."}, "notes": ["Local fields would lower the index and the absorption most for light polarised perpendicular to its chains.", "The onsets share the error of HSE06's gap. In our tests on 150 semiconductors to which it gave 1 to 4 eV, HSE06 missed the measured gap by 0.3 eV on average, and was up to about 1 eV too narrow in ionic ones.", "Coordinates of k are in the reciprocal axes of the conventional cell.", "The remaining notes are on the crystal's structure and ground state.", "The crystal lies 7 meV per atom above another structure of this formula, one from the Materials Project in space group P2_1/c, whose strongest bonds, judged by their lengths, form layers.", "A real form can lie above another if it is made at high pressure or temperature. DFT can also misrank two forms, as r²SCAN puts rutile above anatase, and hcp Co above bcc.", "The gap in r²SCAN+rVV10 is typically 20 to 30% too narrow, by our tests."], "values": {"refractive_index_at_long_wavelengths": 2.07, "electronic_permittivity": 4.3, "refractive_index_at_589_nm": 2.13, "refractive_index_at_589_nm_by_polarisation": {"along a": 2.06, "along b": 2.06, "along c": 2.27}, "birefringence_at_long_wavelengths": 0.198, "birefringence_at_589_nm": 0.215, "abbe_number": 27, "onset_of_direct_absorption_at_1_per_μm_eV": 4.59, "onset_above_band_gap_eV": 0.74, "onset_of_direct_absorption_at_10_per_μm_eV": 5.16, "direct_absorption_at_589_nm_per_μm": 0, "efficiency_of_an_ideal_solar_cell_0.5_μm_thick_by_direct_absorption_percent": 0.0}, "structure": {"cell": {"a": 5.538, "b": 9.543, "c": 5.524}, "sites": [["Si", "4a", 0, 0, 0.25], ["S", "8j", 0.2109, 0.1184, 0]], "relaxed_in": "r²SCAN+rVV10", "starting_structure": "a measured one from the Crystallography Open Database"}, "ground_state": {"method": "r²SCAN+rVV10", "program": "dft", "energy_above_hull_meV_per_atom": 7, "magnetic_order": "none"}, "notes_on_the_results": {"notes": ["Every transition is moved up by 0.77 eV, which makes the least direct gap 4.21 eV, as in HSE06. The band gap in HSE06 is 3.84 eV, and without phonons nothing is absorbed between the two.", "The transition across r²SCAN+rVV10's least direct gap, at the zone-boundary point k = (0, 1, 0), is weak: its Kane energy 2|p|²/m is 0.02 eV, as a mean over polarisations (0.00 along a, 0.00 along b and 0.06 along c). The first transition at that point whose mean Kane energy is 1 eV or more lies 1.08 eV higher.", "Direct absorption that is under 1 per μm, but can still matter in a thick piece, begins at the least direct gap of 4.21 eV.", "Some polarisation reaches 1 per μm at 4.44 eV, and at 4.80 eV all of them do, a spread of 0.35 eV. By axis, it is first reached at 4.66 eV along a, 4.44 eV along b and 4.80 eV along c.", "Up to 11 eV, the mean ε₂, smoothed, has peaks of 1.8 at 5.6 eV, 8.0 at 6.8 eV and 10 at 8.1 eV."]}, "run_times": {"this_property": ["HSE06 single point with band energies (6 atoms, 32 k-points, bands at 2 k-points): 12 s on 16 vCPUs (AMD EPYC).", "r²SCAN+rVV10 single point with independent-particle optics, 2 runs (6 atoms, 5×5×5 k-mesh): 12 s (1 k-point for the optics, 13 empty bands) and 47 s (28 empty bands) on 4 vCPUs (Intel Xeon).", "Together these used 7.1 vCPU-minutes."]}}